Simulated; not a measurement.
{"formula": "LaYGe3", "space_group": "Cmcm", "property": "optical response and colour of a metal", "method": {"name": "r²SCAN", "program": "dft", "known_error": "In our tests on 21 metals, its reflectance near 633 nm missed the measured one by 4 percentage points in the median, but by 19 to 28 in copper, TiN and AuAl₂, and in an earlier test by 38 in VN."}, "notes": ["The spectrum is that of independent particles, without local fields or spin–orbit coupling. The free electrons' damping isn't calculated, but taken as 0.1 eV. The transitions between bands are smeared by 0.1 eV, and their lifetimes, which would smooth peaks and dips, are left out.", "A reflectance is a flat surface's at normal incidence, and the colour is that of its mirror reflection in daylight. They and ε are means over polarisations. The film is free-standing and has that mean ε, and the sunlight is AM1.5G. The sphere is far smaller than the wavelength, and a value for a range is a mean over photon energy. The dip is the lowest clear local minimum from 390 to 750 nm, and its place is only rough.", "r²SCAN misplaces the f levels of La, so the transitions from or to them are unreliable.", "The lowest plasmon is taken as the first energy at which ε₁ rises through zero with an ε₂ under 2, or under 5 if that zero is sharp. The strongest peak of energy loss can lie far higher. Over 8 eV ε₁ often grazes zero, so the plasmon can be many eV wide, and another zero could have counted. Its energy hasn't been tested against measurement."], "values": {"unscreened_plasma_energy_of_free_electrons_eV": 3.03, "least_unscreened_plasma_energy_over_polarisations_eV": 2.52, "polarisation_of_plasmon_and_onset": "along c", "lowest_plasmon_eV": 14.24, "interband_onset_eV": null, "reflectance_percent": {"450 nm": 47, "550 nm": 48, "633 nm": 52, "650 nm": 53}, "permittivity_at_633_nm": {"ε1": -2.0, "ε2": 17}, "dip_in_reflectance": {"wavelength_nm": 470, "reflectance_percent": 46}, "interband_ε2": {"0.5 eV": 57, "0.75 eV": 39, "1 eV": 35, "1.25 eV": 35, "1.5 eV": 25, "2 eV": 16, "3 eV": 15, "5 eV": 8.5}, "plasmonic_quality_−ε1/ε2_at_633_nm": 0.12, "colour_CIELAB": {"L*": 75, "a*": 3, "b*": 1, "C*": 3}, "sunlight_absorbed_by_an_opaque_piece_percent": 45, "daylight_through_a_10_nm_film_percent": 29, "width_of_hyperbolic_range_eV": 0.0, "absorption_of_a_small_sphere_in_water_um2_per_um3": {"400 to 700 nm": 14, "700 to 1350 nm": 5.5}, "mean_interband_ε2_from_800_to_2500_nm": 37}, "structure": {"cell": {"a": 4.356, "b": 26.893, "c": 4.029}, "sites": [["La", "4c", 0, 0.0729, 0.25], ["Y", "4c", 0, 0.7967, 0.25], ["Ge", "4c", 0, 0.3746, 0.25], ["Ge", "4c", 0, 0.4723, 0.25], ["Ge", "4c", 0, 0.6873, 0.25]], "relaxed_in": "r²SCAN", "starting_structure": "a calculated one from the Alexandria database"}, "ground_state": {"method": "r²SCAN", "program": "dft", "energy_above_hull_meV_per_atom": 43, "magnetic_order": "none"}, "notes_on_the_results": {"notes": ["The free electrons' plasma energy is 3.03 eV (2.5 along a, 2.8 along b and 3.7 along c). The plasmon is given for light polarised along c, where the crystal conducts best. That polarisation's ε₁ first rises through zero at 0.95 eV, but with an ε₂ of 32 that is too damped to count as a plasmon. The lowest zero that is sharp, or has little loss, is the plasmon at 14.24 eV.", "For light polarised along c, the ε₂ of the transitions between bands is already over 1 at 0.3 eV, the lowest energy that is looked at, so no onset is given. A clear window, in which it stays under 1 just above the plasmon, is looked for only where the plasmon lies under 5 eV.", "At 633 nm, by axis, ε is 4.4 + 11i along a, −10 + 24i along b and 0.09 + 15i along c. Depending on the polarisation, it reflects 39% along a, 66% along b and 49% along c, a contrast of 26 points by the unrounded values.", "The absorption of a small sphere of it in water has no strong, clear peak between 0.5 and 5 eV, but rises to 62 μm² per μm³ by 5 eV. The sphere's plasmon needs ε₁ near −3.5 and a small ε₂.", "From 1.57 eV to 4.18 eV, ε₁ is negative for one polarisation and positive for another, and that is the widest of several such stretches. But to count as hyperbolic it has to be larger in size than ε₂ in both, and no such range is 0.05 eV wide. Within that stretch it comes nearest at 2.05 eV, where ε is 5.1 + 12i along a, −9.0 + 20i along b and 2.1 + 15i along c."]}, "run_times": {"this_property": ["r²SCAN single point with independent-particle optics (10 atoms, 240 k-points, 167 bands, k·p interpolation between the k-points): 3.2 min on 4 vCPUs (AMD EPYC)."]}}